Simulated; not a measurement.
{"material": "amorphous Nb₀.₉Hf₀.₁O₂.₄₅ on monolayer WS₂", "family": "amorphous insulators on monolayer channels", "design": {"channel": "WS2", "host": "Nb", "guest": "Hf", "share": 0.1, "nitrogen": 0}, "what": "one cell of amorphous Nb₀.₉Hf₀.₁O₂.₄₅", "formula": "Hf3Nb26O71", "method": "Quenched from the melt with the learned potential PET-MAD, which also gave the vibrations, and relaxed with its cell in r²SCAN (our DFT code). The gap with vibrations is from one snapshot, so its difference from the gap at rest is noisy. A gap is at Γ. It passes over one filled level for every 20 anions, and up to as many empty ones that are spread over fewer than ten atoms. Our DFT code is version 0.2.0, and VASP is version 6.6.1, in our patched build r10. PET-MAD gives forces in two ways, as the gradient of its energy and by a quicker direct prediction, which needn't agree with it. This cell was quenched with the gradient, and the glasses in the method's own check against measurements with the direct forces. The optical permittivity is from r²SCAN in VASP.", "check_against_measurements": {"summary": "This method failed its check, against 20 barriers for holes by photoemission on MoS₂ and WS₂ of one or more layers. A change of insulator was 1.31 eV off (root mean square), where 0.5 was allowed and predicting no change gives 1.28. The values were 1.0 eV off, and the worst, one each of TiO₂ and ZnO, 2.5 eV. Three changes of channel on silica were 0.95 eV off, against 0.57. Six conduction edges by internal photoemission were from 0.4 eV too low to 1.4 eV too high. These figures are from before hydrogen was tethered to the anions in the melt. The channel's gap, which the barrier for electrons subtracts, is unchecked, as are the density, the permittivity and the bonds.", "properties": {}}, "caveats": ["By our own rule, a cell is partly crystallised if its cations' strongest Bragg peak is over half a perfect crystal's. Glassy ones have 0.15 to 0.4 of it, and some lie between.", "The hybrid's gaps of these glasses can miss those of real films by about 2 eV either way. Silica's is 9.9 eV against a measured 8.9 (Afanas'ev and Stesmans, 2000)."], "quench_ps": 13.8, "partly_crystallised": false, "density_g_cm3": 4.042, "optical_permittivity_zz": 4.066, "gap_ev": {"r2scan": 3.405, "hse06": 4.423, "dielectric_dependent_pbe0": 5.148, "dielectric_dependent_pbe0_with_vibrations": 4.943}, "cations": {"Hf": {"anions_around": 6.333, "median_bond_angstrom": 2.093}, "Nb": {"anions_around": 5.269, "median_bond_angstrom": 1.939}}, "largest_force_left_ev_angstrom": 0.033, "structure_from_learned_potential": {"lattice_angstrom": [[12.009, 0.0, 0.0], [0.0, 12.009, 0.0], [0.0, 0.0, 12.009]], "sites_fractional": [["O", 0.852, 0.34, 0.7487], ["O", 0.5452, 0.7232, 0.9773], ["O", 0.7103, 0.9276, 0.9246], ["Hf", 0.7832, 0.9725, 0.0752], ["Nb", 0.742, 0.4579, 0.3665], ["O", 0.7654, 0.6158, 0.413], ["O", 0.0662, 0.0404, 0.6187], ["Nb", 0.5883, 0.1957, 0.0004], ["O", 0.7389, 0.5774, 0.007], ["O", 0.3747, 0.9403, 0.6503], ["Nb", 0.1136, 0.495, 0.3997], ["O", 0.4033, 0.1317, 0.2397], ["O", 0.2576, 0.1322, 0.499], ["Nb", 0.129, 0.6436, 0.7869], ["O", 0.9731, 0.811, 0.3045], ["O", 0.4928, 0.8053, 0.544], ["O", 0.0797, 0.2914, 0.7181], ["O", 0.0937, 0.3901, 0.2965], ["O", 0.4183, 0.9049, 0.1051], ["O", 0.1768, 0.7525, 0.2094], ["Nb", 0.3324, 0.7939, 0.1853], ["Nb", 0.169, 0.4079, 0.6685], ["O", 0.101, 0.9826, 0.373], ["O", 0.8736, 0.9061, 0.7426], ["O", 0.0382, 0.1752, 0.1686], ["O", 0.4819, 0.2971, 0.8969], ["O", 0.7743, 0.8018, 0.0837], ["O", 0.6295, 0.1163, 0.3323], ["Nb", 0.4016, 0.6671, 0.9233], ["O", 0.4029, 0.7497, 0.311], ["Nb", 0.458, 0.39, 0.7859], ["O", 0.281, 0.7756, 0.4981], ["Nb", 0.7496, 0.4405, 0.681], ["O", 0.0752, 0.0179, 0.8725], ["Hf", 0.8515, 0.7349, 0.7034], ["Nb", 0.5151, 0.9684, 0.5752], ["Nb", 0.0533, 0.1057, 0.0309], ["O", 0.9881, 0.7038, 0.7992], ["O", 0.216, 0.0903, 0.0511], ["Nb", 0.6366, 0.7543, 0.4701], ["O", 0.9035, 0.4367, 0.9501], ["O", 0.4597, 0.2985, 0.6493], ["Nb", 0.5373, 0.231, 0.2895], ["Nb", 0.3781, 0.242, 0.526], ["Nb", 0.3314, 0.7877, 0.6541], ["Nb", 0.9516, 0.2657, 0.2761], ["O", 0.7623, 0.8192, 0.3818], ["O", 0.8757, 0.3915, 0.3672], ["O", 0.0371, 0.2111, 0.4182], ["O", 0.8165, 0.9706, 0.2366], ["O", 0.2345, 0.6482, 0.8993], ["O", 0.6519, 0.1507, 0.8637], ["O", 0.0703, 0.4343, 0.5321], ["O", 0.6678, 0.0934, 0.0836], ["O", 0.6937, 0.3313, 0.0071], ["O", 0.0337, 0.2401, 0.9402], ["O", 0.9326, 0.7544, 0.5481], ["Nb", 0.3768, 0.6572, 0.4539], ["Nb", 0.7004, 0.7235, 0.9733], ["O", 0.6211, 0.9862, 0.683], ["O", 0.077, 0.4771, 0.8133], ["Nb", 0.7507, 0.0077, 0.3708], ["O", 0.4753, 0.107, 0.5222], ["O", 0.7074, 0.7444, 0.6004], ["O", 0.256, 0.9428, 0.2223], ["O", 0.8435, 0.172, 0.3054], ["O", 0.7225, 0.4176, 0.5352], ["O", 0.0029, 0.6029, 0.3731], ["O", 0.4437, 0.5297, 0.8774], ["O", 0.6094, 0.446, 0.7492], ["O", 0.8407, 0.0286, 0.4822], ["O", 0.9022, 0.0598, 0.0074], ["O", 0.7435, 0.7288, 0.8269], ["O", 0.7382, 0.49, 0.211], ["O", 0.8929, 0.3477, 0.1505], ["O", 0.2681, 0.5542, 0.4016], ["O", 0.2993, 0.4021, 0.7623], ["O", 0.8307, 0.5677, 0.6849], ["Nb", 0.7884, 0.432, 0.0669], ["Nb", 0.9863, 0.0178, 0.7518], ["O", 0.6133, 0.9289, 0.448], ["O", 0.1726, 0.5727, 0.6557], ["O", 0.4508, 0.114, 0.014], ["O", 0.5431, 0.2761, 0.1457], ["Nb", 0.0987, 0.8866, 0.2399], ["O", 0.0504, 0.9473, 0.1124], ["Nb", 0.9805, 0.3523, 0.844], ["Nb", 0.8964, 0.7204, 0.4062], ["O", 0.5401, 0.631, 0.4309], ["Hf", 0.7323, 0.0237, 0.799], ["O", 0.4246, 0.2963, 0.393], ["O", 0.3556, 0.6832, 0.0775], ["O", 0.3861, 0.6337, 0.6078], ["O", 0.4046, 0.7604, 0.7989], ["Nb", 0.3525, 0.0508, 0.1202], ["O", 0.6285, 0.3504, 0.3465], ["O", 0.2627, 0.3448, 0.5551], ["O", 0.1915, 0.7816, 0.7195], ["Nb", 0.1102, 0.094, 0.4765], ["O", 0.8759, 0.1188, 0.7744]]}, "structure_after_r2scan": {"lattice_angstrom": [[11.636, -0.373, -0.512], [-0.373, 11.812, -0.104], [-0.512, -0.104, 12.251]], "sites_fractional": [["O", 0.8309, 0.351, 0.7192], ["O", 0.565, 0.7214, 0.9823], ["O", 0.7173, 0.93, 0.9577], ["Hf", 0.8044, 0.9858, 0.1073], ["Nb", 0.7389, 0.4347, 0.3659], ["O", 0.8229, 0.5717, 0.4228], ["O", 0.063, 0.018, 0.6188], ["Nb", 0.5822, 0.1935, 0.0135], ["O", 0.7687, 0.5923, 0.0156], ["O", 0.4185, 0.9685, 0.6688], ["Nb", 0.1293, 0.4731, 0.4514], ["O", 0.4196, 0.0847, 0.2478], ["O", 0.2325, 0.1164, 0.5137], ["Nb", 0.1467, 0.662, 0.7417], ["O", 0.9801, 0.7735, 0.3003], ["O", 0.4991, 0.8562, 0.5328], ["O", 0.0675, 0.2314, 0.7151], ["O", 0.0818, 0.3962, 0.3218], ["O", 0.387, 0.8714, 0.0831], ["O", 0.1334, 0.7351, 0.1479], ["Nb", 0.2974, 0.7552, 0.1578], ["Nb", 0.1371, 0.3734, 0.6782], ["O", 0.0997, 0.9573, 0.3647], ["O", 0.8818, 0.9447, 0.7538], ["O", 0.0577, 0.1987, 0.1617], ["O", 0.4702, 0.2825, 0.8958], ["O", 0.8099, 0.8127, 0.1051], ["O", 0.6471, 0.1657, 0.3453], ["Nb", 0.4151, 0.6642, 0.9158], ["O", 0.3593, 0.7135, 0.2905], ["Nb", 0.4463, 0.374, 0.785], ["O", 0.2905, 0.778, 0.4949], ["Nb", 0.7289, 0.4548, 0.6673], ["O", 0.0863, 0.0374, 0.8738], ["Hf", 0.8613, 0.7626, 0.7111], ["Nb", 0.5435, 0.0132, 0.5821], ["Nb", 0.0549, 0.1205, 0.0251], ["O", 0.0079, 0.7071, 0.7828], ["O", 0.209, 0.0748, 0.0647], ["Nb", 0.6515, 0.8014, 0.4733], ["O", 0.8732, 0.401, 0.9413], ["O", 0.4273, 0.2793, 0.6547], ["Nb", 0.5085, 0.2351, 0.2951], ["Nb", 0.3427, 0.2349, 0.5174], ["Nb", 0.3752, 0.8085, 0.6484], ["Nb", 0.9693, 0.2702, 0.2628], ["O", 0.7799, 0.7856, 0.397], ["O", 0.843, 0.3274, 0.355], ["O", 0.0453, 0.196, 0.3953], ["O", 0.7263, 0.9479, 0.2513], ["O", 0.2443, 0.6444, 0.8628], ["O", 0.6567, 0.1594, 0.8883], ["O", 0.0322, 0.3952, 0.5464], ["O", 0.6777, 0.1066, 0.0961], ["O", 0.6655, 0.349, 0.0319], ["O", 0.0544, 0.2521, 0.9461], ["O", 0.9492, 0.7637, 0.565], ["Nb", 0.3823, 0.6672, 0.451], ["Nb", 0.7267, 0.7454, 0.984], ["O", 0.6574, 0.0335, 0.6964], ["O", 0.0501, 0.4415, 0.7914], ["Nb", 0.7614, 0.0568, 0.3547], ["O", 0.4826, 0.1337, 0.5091], ["O", 0.7127, 0.7849, 0.6111], ["O", 0.2437, 0.9106, 0.2167], ["O", 0.8621, 0.1282, 0.2475], ["O", 0.6984, 0.4174, 0.5228], ["O", 0.0561, 0.6066, 0.431], ["O", 0.4467, 0.5262, 0.8668], ["O", 0.5946, 0.4382, 0.741], ["O", 0.8946, 0.0397, 0.4529], ["O", 0.8913, 0.0804, 0.9932], ["O", 0.7805, 0.7511, 0.848], ["O", 0.7463, 0.489, 0.2181], ["O", 0.9066, 0.3648, 0.1524], ["O", 0.2887, 0.5345, 0.4314], ["O", 0.2796, 0.3839, 0.7635], ["O", 0.8036, 0.5944, 0.6817], ["Nb", 0.7858, 0.4469, 0.0766], ["Nb", 0.0042, 0.0655, 0.7476], ["O", 0.6561, 0.9733, 0.4643], ["O", 0.1666, 0.5479, 0.6379], ["O", 0.4455, 0.0895, 0.0183], ["O", 0.5084, 0.2642, 0.1523], ["Nb", 0.0809, 0.8683, 0.2243], ["O", 0.9976, 0.9625, 0.1337], ["Nb", 0.9458, 0.3282, 0.8407], ["Nb", 0.9225, 0.7025, 0.4269], ["O", 0.5499, 0.6759, 0.4246], ["Hf", 0.7565, 0.0425, 0.8411], ["O", 0.378, 0.2769, 0.3765], ["O", 0.3493, 0.6522, 0.0565], ["O", 0.4299, 0.6635, 0.6066], ["O", 0.422, 0.7698, 0.7987], ["Nb", 0.3518, 0.0218, 0.1184], ["O", 0.5835, 0.3829, 0.3348], ["O", 0.2368, 0.3502, 0.5447], ["O", 0.2174, 0.7926, 0.6884], ["Nb", 0.0663, 0.0626, 0.4653], ["O", 0.8829, 0.161, 0.7958]]}, "run_times": ["r²SCAN and HSE06 on the channel in our DFT code, 2 runs (3 to 12 atoms): 22 to 28 s each on 16 vCPUs (AMD EPYC, Intel Xeon).", "melt and quench of the film with PET-MAD, 16 runs (119 atoms): 1,902 to 2,332 s each on 4 vCPUs (AMD EPYC).", "relaxation of the sheet on the film with PET-MAD and D3, 16 runs (155 atoms): 352 to 698 s each on 4 vCPUs (AMD EPYC).", "r²SCAN+rVV10 relaxation of the stack in our DFT code, 16 runs (155 atoms): 66 to 136 s each on 16 vCPUs (AMD EPYC).", "melt, quench and vibrations of the glass with PET-MAD, on its energy's gradient, 6 runs (100 atoms): 2,597 to 3,628 s each on 4 vCPUs (AMD EPYC, Intel Xeon).", "r²SCAN relaxation of the glass in our DFT code, 6 runs (100 atoms): 145 to 1,783 s each on 16 vCPUs (AMD EPYC, Intel Xeon).", "levels of the glass in our DFT code, once with HSE06 and twice with dielectric-dependent PBE0, 6 runs (100 atoms): 257 to 800 s each on 16 vCPUs (AMD EPYC, Intel Xeon)."]}